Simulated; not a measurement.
{"formula": "Cs2AcU3O12", "space_group": "R-3m", "property": "plasma frequency and Fermi velocity", "method": {"name": "r²SCAN", "program": "The DFT code and BoltzTraP2 26.3.1", "known_error": "In our tests on 28 metals, its plasma frequencies missed the measured ones by 13% in the median and were mostly too high, most of all in the magnets Fe and FeSn, at 1.7 and 2.6 times the measured."}, "notes": ["BoltzTraP2 interpolated the bands from 189 irreducible k-points. The sums over the Fermi surface are at 300 K, without spin–orbit coupling. The plasma frequency is Drude's, unscreened. All electrons are taken to have one mean free path λ, which isn't calculated. Correlations that make electrons heavier are left out.", "In reality an actinide's 5f bands are much changed by spin–orbit coupling and by correlation, which are left out, so these figures are only a rough guide wherever those bands reach the Fermi level.", "These are the figures of the magnetic order that is given, and can change much with that order.", "The remaining notes are on the crystal's structure and ground state.", "Without a U, r²SCAN can turn an insulating oxide or halide with moments into a metal.", "r²SCAN can give a metal moments that are too large, or that the real one lacks, and can choose the wrong order."], "caution": "The crystal's structure or ground state is in some doubt; see the notes after the results.", "structure": {"cell": {"a": 8.254, "c": 17.822}, "sites": [["Cs", "6c", 0, 0, 0.387], ["Ac", "3a", 0, 0, 0], ["U", "9d", 0.5, 0, 0.5], ["O", "18h", 0.1217, 0.8783, 0.1599], ["O", "18h", 0.1654, 0.8346, 0.9414]], "relaxed_in": "r²SCAN", "starting_structure": "a calculated one from the Alexandria database"}, "values": {"plasma_frequency_eV": 0.56, "rms_fermi_velocity_1e5_m_per_s": 0.64, "resistivity_times_mean_free_path_1e-16_ohm_m2": 109, "lowest_plasma_frequency_eV": 0.5, "highest_plasma_frequency_eV": 0.66, "resistivity_times_mean_free_path_along_best_axis_1e-16_ohm_m2": 77.3, "resistivity_times_mean_free_path_along_worst_axis_1e-16_ohm_m2": 137, "spin_polarisation_of_current_percent": -99}, "ground_state": {"method": "r²SCAN", "program": "dft", "energy_above_hull_meV_per_atom": 66, "magnetic_order": "ferromagnetic", "kind_of_order_is_decided_in_this_method": false}, "notes_on_the_results": {"notes": ["The plasma frequency is 0.50 eV in the ab plane and 0.66 along c, with a root mean square of 0.56.", "The resistivity times λ is 137 × 10⁻¹⁶ Ω m² in the ab plane and 77.3 along c, with a harmonic mean of 109.", "The mean plasma frequency is 0.04 eV for the majority spin and 0.56 eV for the minority spin, which add in squares. In these sums the two spins have 0.01 and 0.56 states per eV and atom, with root-mean-square velocities of 0.46 and 0.64 × 10⁵ m/s. With one relaxation time, the current's spin polarisation is 99%, in favour of the minority spin.", "The remaining notes are on the crystal's structure and ground state.", "The magnetic order is undecided, since the lowest states are too close to rank with confidence.", "The ground state's Fermi level lies about 0.1 eV below a gap of about 2.1 eV, with 1 hole between them for every 18 atoms.", "The moments vanish in a run with spin–orbit coupling, so the magnetic order that is given may exist only without it."]}, "run_times": {"this_property": ["r²SCAN single point with band energies, 5 runs (18 atoms, 7×7×7 k-mesh, spin-polarised): from 2.5 min (bands at 32 k-points) to 3.9 min (bands at 320 k-points) on 16 vCPUs (Intel Xeon), summing to 16 min.", "BoltzTraP2, band interpolation and Boltzmann transport, 3 runs (18 atoms, 13 bands): from 3 s (32 irreducible k-points) to 3 s (189 irreducible k-points) on 4 vCPUs, summing to 9 s.", "Together these used 4.4 vCPU-hours."]}}